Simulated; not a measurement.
{"formula": "CeErS3", "space_group": "P2_1/m", "property": "a calculation that gave no result", "of": {"calculation": "relaxation and ground state"}, "method": {"name": "r²SCAN", "program": "dft"}, "structure": {"cell": {"a": 10.971, "b": 3.927, "c": 21.492, "beta": 101.53}, "sites": [["Ce", "2e", 0.0923, 0.25, 0.3629], ["Ce", "2e", 0.1997, 0.25, 0.037], ["Ce", "2e", 0.3072, 0.25, 0.2315], ["Ce", "2e", 0.6959, 0.25, 0.2664], ["Er", "2e", 0.03, 0.25, 0.8523], ["Er", "2e", 0.1772, 0.25, 0.5465], ["Er", "2e", 0.4466, 0.25, 0.9177], ["Er", "2e", 0.5227, 0.25, 0.5887], ["S", "2e", 0.0395, 0.25, 0.2292], ["S", "2e", 0.1244, 0.25, 0.665], ["S", "2e", 0.2547, 0.25, 0.8227], ["S", "2e", 0.3629, 0.25, 0.4641], ["S", "2e", 0.4514, 0.25, 0.1341], ["S", "2e", 0.4942, 0.25, 0.7224], ["S", "2e", 0.6464, 0.25, 0.0147], ["S", "2e", 0.6582, 0.25, 0.4001], ["S", "2e", 0.7483, 0.25, 0.6756], ["S", "2e", 0.7935, 0.25, 0.8657], ["S", "2e", 0.9143, 0.25, 0.5383], ["S", "2e", 0.9419, 0.25, 0.0553]], "relaxed_in": null, "starting_structure": "a calculated one from the Materials Project"}, "notes_on_the_results": {"notes": ["It was stopped before it finished."]}, "run_times": {"relaxation_and_ground_state": ["The learned potential PET-OMat, first guess at the structure, which DFT may not use (40 atoms): 12 s on 4 vCPUs (AMD EPYC).", "r²SCAN single point, 40 runs (spin-polarised): from 4.4 min to 80 min (both of those: 40 atoms, 42 k-points, light settings) on 16 vCPUs, summing to 20 h.", "r²SCAN single point, 5 runs (spin-polarised): from 34 min (40 atoms, 108 k-points) to 4.7 h (80 atoms, 30 k-points, light settings) on 32 vCPUs, summing to 11 h.", "r²SCAN relaxation, with its SCF unconverged, 2 runs (40 atoms, spin-polarised): 11 min (60 k-points) and 13 min (108 k-points) on 16 vCPUs (AMD EPYC).", "r²SCAN relaxation, 2 runs (40 atoms, spin-polarised): 84 min (108 k-points, 6 steps) and 85 min (60 k-points, 8 steps) on 32 vCPUs.", "r²SCAN single point, 17 runs (light settings): from 21 s (40 atoms, 42 k-points) to 3.8 min (80 atoms, 24 k-points, spin-polarised) on 16 vCPUs (AMD EPYC), summing to 56 min.", "r²SCAN single point, with its SCF unconverged, 6 runs (spin-polarised): from 13 min (40 atoms, 108 k-points) to 34 min (80 atoms, 30 k-points, light settings) on 16 vCPUs (AMD EPYC), summing to 2.7 h.", "r²SCAN single point, out of memory (80 atoms, 30 k-points, spin-polarised, light settings): 3 s on 32 vCPUs (AMD EPYC).", "Together these used 836 vCPU-hours."]}}